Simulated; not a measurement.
{"formula": "TlBiS2", "space_group": "R-3m", "property": "the band gap in LAK, TASK, mTASK or HLE17, semilocal stand-ins for a hybrid", "method": {"name": "a meta-GGA made for gaps, starting from the crystal as relaxed in r²SCAN+rVV10", "program": "VASP 6.6.1", "settings": {"functional": "LAK"}, "run_in": "LAK", "in_general": "Each meta-GGA is self-consistent on the ground state's structure and magnetic order, without spin–orbit coupling. In our tests against measured gaps, mean errors for s–p semiconductors and wide-gap insulators were: TASK +0.1 and −0.5 eV, mTASK +0.4 and +0.5, LAK −0.2 and −2.4, HLE17 −0.3 and −1.7, and r²SCAN −0.6 and −2.5. All were low for oxides with empty d shells, and TASK averaged −0.7 in oxides and fluorides. VASP gives the levels, and our own scripts find the band edges. Any check in GPAW calls Libxc through a wrapper of our own for LAK and HLE17, and makes some of its PAW files afresh."}, "values": {"band_gap_in_LAK_in_eV": 1.01, "excess_of_the_least_direct_gap_over_the_band_gap_in_LAK_in_eV": 0}, "structure": {"cell": {"a": 4.095, "c": 22.098}, "sites": [["Tl", "3a", 0, 0, 0], ["Bi", "3b", 0, 0, 0.5], ["S", "6c", 0, 0, 0.2376]], "relaxed_in": "r²SCAN+rVV10", "starting_structure": "a measured one from the Crystallography Open Database"}, "notes_on_the_results": {"notes": ["Band gap in LAK, by VASP, on the structure that r²SCAN+rVV10 gave: 1.01 eV, direct, at Γ.", "Band gap in r²SCAN+rVV10 itself, by our DFT code in the ground state: 0.60 eV, direct, at Γ."]}, "run_times": {"this_calculation": ["VASP, LAK ground state and band-edge search (4 atoms, 196 k-points): 66 s on 16 vCPUs (AMD EPYC)."]}}